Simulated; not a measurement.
{"step": "Ru(CH3)Cp(CO)2* → Ru(cyclo[CCHCHCHCH])(CH3)(CO)2* + H*", "covered_by": "NH*, 12 in the cell, or 7.5 a nm²", "abbreviations": {"Cp": "cyclopentadienyl, C5H5"}, "face": "Ru(0001)", "about": "Part of a network of reactions for the thermal atomic layer deposition of Ru on itself. The slab was cut from the crystal at rev-vdW-DF2's lattice (a = 2.711, c = 4.276 Å), and is 6.4 Å thick, with its lowest 50% of atoms held. In rev-vdW-DF2's tests of this slab with Cl, CO and an adatom, a finer k-mesh than the energies' moved an energy of adsorption by up to 0.01 eV (0.5%), a wider cell (where the site was the same) by 0.01 eV (0.6%), and more held layers by 0.07 eV (3.3%), where the percentages are of those energies' mean size.", "method": "Plane-wave PAW DFT in our DFT code. rev-vdW-DF2 made the structures and vibrations, from starts that learned potentials proposed, and r²SCAN+rVV10, optB88-vdW and RPBE are single points on those structures. optB88-vdW is close kin to rev-vdW-DF2, so their agreement shows little. RPBE has no dispersion, so it binds large fragments too weakly, to the slab and to each other. A star marks what is adsorbed. Energies are electronic, with no zero-point energy unless they say so. PET-MAD ran with D3 dispersion. The slab is Ru100, with its lowest 50 atoms held, in a cell of 1.59 nm² by 25 Å, with a dipole correction. Its k-mesh is 2×2 shifted for structures and 3×3 shifted for energies, which are extrapolated from a Gaussian smearing of 0.2 eV. Each energy had a search for lower electronic states. rev-vdW-DF2's also tested for a magnet, and the other methods have spin only where it found one. In a bond or a structure the slab's atoms are marked (s) and the layer's (l), and z is from the slab's highest atom under the layer alone. Atoms count as bonded within 1.22 times the sum of their covalent radii plus 0.1 Å, and hollows of different stacking aren't told apart. Wavenumbers are with the slab held still, so by the reduced mass the stretch of a bond to one of its atoms is too low, by up to about half where that atom is much the lighter. The layer is held still too, so the stretch of a heavy atom's bond to one of its light atoms can be several times too low. The layer's copies are spectators, and whatever the equation names is added to them. Every structure has that same count, which stay whole on the slab but are arranged anew, and its energy is taken against the layer alone, as its own search arranged it, which needn't be the lowest way. What is added can squeeze the spectators into the rest of a small cell, which can cost more than on a wide face at this coverage. Only a metal atom that is added, bare or in a complex, may bond to spectators, and not if one of its ligands is their like. Any other bond to one counts as another species, and so as another step. Whether such a layer would form, or last at a process's temperature, isn't tested here. Each reactant and product is at its lowest found, in a cell of its own with the whole layer. But Ru(CH3)Cp(CO)2* was sought by landing the free molecule, so a lower form may lie behind a barrier. A path may pass through such a form, and the values still count from the given one.", "the_layer_alone_in_rev-vdW-DF2": {"copies_by_their_bonds": {"N to 3 Ru": 12}}, "search": "The learned potential PET-MAD began 18 scans and 40 guesses with the bonds half made, tried tops in 64 further arrangements of the spectators, and refined the lowest. DFT tried 2 of its lowest paths, and a lower one may exist. Moves between sites, of the spectators too, are taken to be faster than the step.", "known_errors": ["Against 15 barriers of small molecules on Ru, Rh, Ir and NiAl, derived from measurements (three are those of functionals that match molecular beams, one of them RPBE), the mean absolute error was 0.41 eV (46% of the mean size) in rev-vdW-DF2, 0.50 (55%) in r²SCAN+rVV10, 0.35 (39%) in optB88-vdW and 0.16 (18%) in RPBE. On average rev-vdW-DF2 put the 7 from the gas 0.56 eV (77%) too low, the 5 splittings on the surface 0.29 eV (31%) too low and the 3 recombinations 0.28 eV (22%) too high. In rev-vdW-DF2, 29 differences between them of over 0.2 eV (0.87 on average) were 58% off, and 86% had the right sign. So rev-vdW-DF2 missed our pass mark (0.2 eV and 25%, with differences under 50% off and 85% right in sign). RPBE met it. Trends between faces are barely tested. No measured case had a halogen, a precursor or a large ligand, or was on Mo or a silicide.", "In all 26 whole reactions that were checked against tabulated enthalpies (of metal halides, carbonyls and RuO₄), all four methods put the way from the gaseous precursor to the film too far uphill, by a mean 1.6 to 1.9 eV a molecule (47% to 57% of the mean size). Their spread doesn't show this error, and how it's shared among the steps is unknown.", "That check is of clean faces. Among spectators only two values were checked, water's binding among O on Ru and CO's barrier to burning among O on Rh (with 0.44 of a layer, against the measured 0.5), and the mean absolute error was 0.18 eV (20% of the mean size) in rev-vdW-DF2, 0.33 (37%) in r²SCAN+rVV10, 0.18 (21%) in optB88-vdW and 0.27 (30%) in RPBE. These are too few for a pass.", "A lower arrangement may exist. A fragment that is no step's reactant has seldom had such a start.", "Of 161 random states and tops on covered faces, a search twice as long from another seed found one lower by over 0.1 eV for 29 (18%), by 1.12 eV at most, and only a higher one for 25. It found one for 1 of the 2 that had none.", "In 14 random cases with no spin in the narrower cells, VASP's r²SCAN+rVV10 gave the saddles' heights over their two ends within 0.008 eV of this program's on average (1.0% of their mean size), and 0.04 eV at worst."], "outcome": "The top is a saddle that was converged on DFT's forces, with a negative curvature along its mode. DFT relaxations from its two sides gave the structures before and after it. Those could stop at 0.05 eV/Å, so either may be a shelf and no true minimum.", "top_above_the_reactants_eV": {"covered": {"rev-vdW-DF2": 0.34, "r²SCAN+rVV10": 0.32, "optB88-vdW": 0.49, "RPBE": 0.62, "range": "0.30 eV, 68% of their mean size (0.17 eV without RPBE)"}, "clean": {"rev-vdW-DF2": 0.19, "r²SCAN+rVV10": 0.18, "optB88-vdW": 0.3, "RPBE": 0.37}}, "top_above_the_free_molecule_eV": {"covered": {"rev-vdW-DF2": -1.84, "r²SCAN+rVV10": -2.45, "optB88-vdW": -1.52, "RPBE": 1.3, "range": "3.75 eV, 211% of their mean size (0.93 eV without RPBE)", "signs": "differ, but only by RPBE's"}, "clean": {"rev-vdW-DF2": -2.64, "r²SCAN+rVV10": -3.15, "optB88-vdW": -2.34, "RPBE": -0.04}}, "rise_of_the_top_from_the_clean_face_eV": {"rev-vdW-DF2": 0.8, "r²SCAN+rVV10": 0.7, "optB88-vdW": 0.81, "RPBE": 1.34, "range": "0.64 eV, 70% of their mean size (0.11 eV without RPBE)", "signs": "agree"}, "entrance": "PET-MAD pressed the molecule through the layer onto the slab and lifted it off in several ways, and DFT relaxed only the highest point of the lowest one or two, with the height of its centre held and springs that keep its bonds from stretching far, which can raise it. A point whose layer then moved by over 0.8 Å is passed over, so the easiest way in may be lower. It lay 3.6 Å from the slab, and at -0.31 eV against the free molecule in rev-vdW-DF2. So no clear barrier over the gas was seen, but the potential may hide one further in.", "rates": {"about": "By transition-state theory, at kT/h over the highest in free energy of the top and the two sides, with no tunnelling, diffusion or count of equivalent paths. Where two fragments meet, a constant is per site, and is to be multiplied by both coverages. The adsorbate's atoms vibrate harmonically on a rigid slab, with imaginary modes and those under 50 cm⁻¹ raised to that, which understates the entropy of what is loosely bound. They leave out the layer's own vibrations and the entropy of its arrangements. The products apart have no energy here, so no rise to them is counted.", "°C": [200, 300, 400], "forward": {"rev-vdW-DF2_zero_point_change_to_the_top_eV": -0.15, "rev-vdW-DF2_prefactor_over_the_top_at_300_°C_per_s": "1.0e+12", "log10_rate_constant_per_s": {"rev-vdW-DF2": [10.0, 10.4, 10.6], "r²SCAN+rVV10": [10.1, 10.5, 10.7], "optB88-vdW": [8.3, 9.0, 9.5], "RPBE": [6.9, 7.9, 8.5], "range": [3.2, 2.6, 2.2], "range_without_RPBE": [1.8, 1.5, 1.2]}}, "from_the_gas": {"about": "Of an ideal gas that is trapped at every collision, and then either leaves or takes this step, on 15 sites a nm². It assumes a free way to where the path begins, which may be a ready hole in the layer, so the real chance may be orders of magnitude lower.", "collisions_per_site_and_s_at_10_Pa": [5200.0, 4800.0, 4400.0], "log10_chance_per_collision_if_the_way_in_is_free": {"rev-vdW-DF2": [0.0, 0.0, 0.0], "r²SCAN+rVV10": [0.0, 0.0, 0.0], "optB88-vdW": [0.0, 0.0, 0.0], "RPBE": [-19.7, -17.4, -15.8], "range": [19.7, 17.4, 15.8], "range_without_RPBE": [0.0, 0.0, 0.0]}}}, "in_rev-vdW-DF2": {"apart": {"Ru(CH3)Cp(CO)2*": "Ru to 3 Ru; C to 3 Ru (×2); O to 1 Ru (×2)"}, "along_the_path": {"before": {"eV_against_the_top_on_the_structures_mesh": -0.35, "parting_C6–H7_Å": 1.1, "bonded": "Ru to 3 Ru; C to 3 Ru (×2); O to 1 Ru (×2)"}, "top": {"eV_against_the_top_on_the_structures_mesh": 0.0, "parting_C6–H7_Å": 1.48, "bonded": "Ru to 3 Ru; C to 1 Ru; H to 1 Ru; C to 3 Ru (×2); O to 1 Ru (×2)"}, "after": {"eV_against_the_top_on_the_structures_mesh": -0.54, "parting_C6–H7_Å": 2.5, "bonded": "Ru to 3 Ru; C to 1 Ru; H to 3 Ru; C to 3 Ru (×2); O to 1 Ru (×2)"}}, "at_the_top": {"bonds_to_the_slab_Å": {"Ru1–Ru(s)": [2.77, 2.81, 2.81], "C6–Ru(s)": [2.12], "H7–Ru(s)": [1.69], "C16–Ru(s)": [2.18, 2.21, 2.36], "O17–Ru(s)": [2.2], "C18–Ru(s)": [2.19, 2.21, 2.38], "O19–Ru(s)": [2.21]}, "own_bonds_Å": {"Ru1–C2": 2.17, "Ru1–C6": 2.36, "Ru1–C8": 2.31, "C6–C8": 1.46, "Ru1–C10": 2.23, "C8–C10": 1.42, "Ru1–C12": 2.24, "C10–C12": 1.44, "Ru1–C14": 2.32, "C6–C14": 1.46, "C12–C14": 1.42, "Ru1–C16": 1.99, "C16–O17": 1.25, "Ru1–C18": 1.98, "C18–O19": 1.25}, "bader_charge_e": -1.21, "bader_charges_e": {"Ru1": 0.71, "C2": -0.15, "C6": -0.22, "C8": -0.11, "C10": -0.12, "C12": -0.11, "C14": -0.11, "C16": 0.42, "O17": -1.08, "C18": 0.43, "O19": -1.09}, "work_function_eV": {"the_layer_alone": 3.21, "with_it": 3.2}, "wavenumbers_cm-1": "808i 77 79 103 136 139 153 165 191 210 214 255 283 291 296 330 343 362 382 402 419 484 488 569 584 591 598 780 782 791 808 817 820 844 867 972 1016 1036 1092 1148 1169 1252 1333 1364 1387 1400 1420 1443 1461 1728 2946 3042 3043 3133 3144 3180 3183", "to_the_nearest_spectators_Å": ["H15–N(l) 2.33", "H9–N(l) 2.34", "H4–H(l) 2.43"], "structure_Å": "Ru1 0.00 0.00 2.27; C2 -0.02 1.65 3.68; H3 -0.93 1.58 4.28; H4 -0.01 2.61 3.14; H5 0.88 1.59 4.31; C6 -0.01 -2.35 2.01; H7 -0.01 -3.71 1.43; C8 1.14 -1.94 2.80; H9 2.17 -2.09 2.50; C10 0.71 -1.26 3.97; H11 1.36 -0.85 4.75; C12 -0.73 -1.26 3.97; H13 -1.37 -0.84 4.74; C14 -1.16 -1.94 2.81; H15 -2.19 -2.08 2.50; C16 -1.50 1.08 1.54; O17 -2.50 1.62 2.03; C18 1.49 1.08 1.57; O19 2.50 1.64 2.05; Ru(s) -1.35 -0.60 -0.12; Ru(s) 1.33 -0.59 -0.12; Ru(s) -0.01 1.68 0.06; Ru(s) -0.01 -2.89 -0.04; Ru(s) -2.74 1.76 -0.16; Ru(s) 2.68 1.73 -0.15; N(l) -4.08 -2.15 1.15; N(l) 4.07 -2.16 1.15; H(l) -0.01 4.85 2.20"}}, "notes": ["In RPBE the reactant lies above the free molecule at this structure, so barriers and rates from that state mean little there."], "doubts": ["Some of these results are doubtful; see the notes after them."], "notes_on_the_results": {"doubts": ["On PET-MAD 16 of 112 starts of Ru(CH3)Cp(CO)2* on the clean face broke up, so it may split as it lands. Its state is only the lowest that stayed whole."]}, "run_times": ["a search for a fragment's layers with the learned potential PET-MAD (162 atoms): 2,599 s on 16 vCPUs (AMD EPYC).", "anneals by molecular dynamics, and relaxations with a learned potential, and not DFT (124 atoms): 93 s on one shared H100.", "relaxations with a learned potential, and not DFT (124 atoms): 1 s on one shared H100.", "rev-vdW-DF2 relaxation of a slab in our DFT code, 4 runs (124 atoms): 105 to 121 s each on 16 vCPUs (AMD EPYC).", "rev-vdW-DF2 single point on a slab in our DFT code, with a search for lower electronic states, 4 runs (124 to 143 atoms): 83 to 1,520 s each on 16 vCPUs (AMD EPYC).", "a search for a fragment's poses with the learned potential PET-MAD (119 atoms): 1,992 s on 16 vCPUs (Intel Xeon).", "a search for a step's saddles with the learned potential PET-MAD, 2 runs (119 to 143 atoms): 722 to 811 s each on 16 vCPUs (AMD EPYC, Intel Xeon).", "a search for a fragment's poses among spectators with the learned potential PET-MAD (143 atoms): 1,631 s on 16 vCPUs (AMD EPYC).", "rev-vdW-DF2 search for a saddle and its ends in our DFT code, with the learned potential PET-MAD choosing the steps (143 atoms): 1,493 s on 16 vCPUs (AMD EPYC).", "r²SCAN+rVV10 single point on a slab in our DFT code, with a search for lower electronic states, 2 runs (124 to 143 atoms): 388 to 439 s each on 16 vCPUs (AMD EPYC).", "optB88-vdW single point on a slab in our DFT code, with a search for lower electronic states, 2 runs (124 to 143 atoms): 150 to 153 s each on 16 vCPUs (AMD EPYC).", "RPBE single point on a slab in our DFT code, with a search for lower electronic states, 2 runs (124 to 143 atoms): 127 to 144 s each on 16 vCPUs (AMD EPYC, Intel Xeon).", "rev-vdW-DF2 force constants of an adsorbate by finite differences in our DFT code, 4 runs (143 atoms): 1,021 to 1,521 s each on 16 vCPUs (AMD EPYC, Intel Xeon)."]}